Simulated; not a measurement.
{"formula": "Hf2GaN", "space_group": "P6_3/mmc", "property": "phonon-limited electrical resistivity", "method": {"name": "Harmonic phonons and their coupling to the electrons by linear response in PBEsol, with spin–orbit coupling, and then the Boltzmann equation, whose result our own script scales to the converged plasma energy", "program": "dft", "known_error": "In our tests on 16 heavy metals it gave 0.6 to 1.3 times the measured resistivities, and typically 0.85 times."}, "notes": ["The mesh of phonons stands for a supercell 13 Å wide. The electrons' smearing of 0.4 eV, with which the phonons were calculated, can hide a weak charge-density wave. For the sums over the Fermi surface, the phonons and their coupling were interpolated onto a much denser mesh.", "The resistivity that is given without an axis is the inverse of the conductivity's mean over directions, the mean free path is a mean too, and the plasma energy a root mean square.", "The wire is a square one along the best of three directions at right angles, whose walls scatter every electron diffusely. Wires in other directions may differ: in our two tests on cubic metals, they gave up to 7% more in NiAl, and about twice as much in ReO₃.", "In our tests on 19 superconductors, which were without spin–orbit coupling, λ in PBEsol missed the value inferred from experiment by a factor of 1.4 on average.", "It's in PBEsol since we don't run r²SCAN's linear response with spin–orbit coupling."], "caution": "Some of these results are doubtful; see the notes after them.", "values": {"resistivity_300K_microohm_cm": 24, "resistivity_by_axis_300K_microohm_cm": {"a": 22, "c": 33}, "resistivity_rise_300K_percent_per_K": 0.38, "resistivity_77K_microohm_cm": 3.9, "resistivity_of_8nm_wire_along_best_of_three_axes_300K_microohm_cm": 37, "current_weighted_mean_free_path_300K_nm": 7.9, "drude_lifetime_300K_fs": 13, "electronic_thermal_conductivity_by_wiedemann_franz_300K_W_per_m_K": 30, "plasma_energy_eV": 4.0, "plasma_energy_by_axis_eV": {"a": 4.2, "c": 3.4}, "root_mean_square_fermi_speed_1e6_m_per_s": 0.54, "states_of_both_spins_at_fermi_level_per_eV_per_atom": 0.31, "electron_phonon_coupling_lambda": 0.35, "transport_electron_phonon_coupling": 0.37, "phonon_energy_below_which_half_of_the_transport_coupling_lies_meV": 16, "phonon_energy_below_which_half_of_the_resistivity_at_77K_lies_meV": 12}, "structure": {"cell": {"a": 3.205, "c": 13.829}, "sites": [["Hf", "4f", "1/3", "2/3", 0.5914], ["Ga", "2c", "1/3", "2/3", 0.25], ["N", "2a", 0, 0, 0]], "relaxed_in": "r²SCAN", "starting_structure": "a calculated one, made by putting other elements into a structure from the Materials Project or the Crystallography Open Database and relaxing it with the learned potential PET-OMat"}, "ground_state": {"method": "r²SCAN", "program": "dft", "energy_above_hull_meV_per_atom": 46, "magnetic_order": "none"}, "notes_on_the_results": {"notes": ["The values aren't for the structure given, but for the one to which it relaxes again in PBEsol without spin–orbit coupling, where its volume is 1.6% smaller.", "In μΩ cm, the resistivity is 1207 times the transport coupling, λ_tr, over the square of the plasma energy in eV, times 0.92 for how fully 300 K excites the phonons, and times 0.94 for the rest: the current favours the states that scatter least, and the bands change within kT of the Fermi level. The rise with temperature and the value at 77 K are by Ziman's formula, which at 77 K lay 10 to 80% above the full Boltzmann equation in our tests.", "The mean free path isn't scaled to the converged plasma energy, and its convergence with the mesh for the Fermi surface wasn't checked. With an eighth of the points on the mesh for the Fermi surface, the resistivity comes out within 1%, and the wire's differs by under 1%. The full mesh's density of states is within 3% of the converged one. The phonons' own mesh wasn't refined. At q = (0, 0, 0.5) and q = (0.5, 0, 0.5) in the reciprocal axes of the cell that is given, where a distortion would double the primitive cell, the phonons are merely interpolated, so an instability there could be missed."]}, "run_times": {"this_property": ["PBEsol single point, 2 runs (8 atoms): 3 s (98 k-points) and 9 s (1,024 k-points) on 4 vCPUs.", "PBEsol relaxation (8 atoms, 432 k-points, 5 steps): 10 s on 4 vCPUs (Intel Xeon 6975P-C).", "PBEsol+SOC DFPT electron–phonon coupling with its ground state, Boltzmann resistivity and Eliashberg equations (8 atoms, 432 k-points, 16-point q-mesh, 8,192-point fine k- and q-mesh): 41 min on 60 vCPUs (AMD EPYC).", "Together these used 41 vCPU-hours."]}}